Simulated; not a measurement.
{"formula": "Y3IrO6", "space_group": "R-3", "property": "quasiparticle band gap", "method": {"name": "G₀W₀ from r²SCAN, without phonons or spin–orbit coupling, but for the values that name the coupling", "program": "dft", "known_error": "In our tests on nine compounds of Fe, Co, Ni, Ru or Pt without moments, whose gaps are under 3 eV, G₀W₀ from r²SCAN missed the measured gap by 0.25 eV on average, and was usually too wide."}, "notes": ["For the gap with spin–orbit coupling, each band edge is moved as the coupling moves it in r²SCAN.", "Excitons absorb light below this gap: by some tens of meV in a covalent semiconductor, by up to several tenths of an eV in an oxide, and by 1 to 4 eV where molecular ions or separate groups, such as NO₂⁻ or VO₄³⁻, hold them.", "The DFT code gives the quasiparticle levels, and our own scripts extrapolate them in plane waves and k-points and interpolate them onto a denser mesh of k-points.", "Coordinates of k are in the reciprocal axes of the conventional cell."], "caution": "Some of these results are doubtful; see the notes after them.", "values": {"band_gap_eV": 4.05, "gap_type": "direct, or nearly so", "valence_top_at": "zone-boundary point k = (0.5, 0.5, 0)", "conduction_bottom_at": "zone-boundary point k = (0.5, 0.5, 0)", "least_direct_gap_eV": 4.05, "numerical_error_eV": 0.06, "quasiparticle_weight_at_valence_top": 0.76, "quasiparticle_weight_at_conduction_bottom": 0.79, "gap_between_the_same_states_in_r²SCAN_eV": 2.46, "gap_between_the_same_states_with_bare_exchange_eV": 12.7, "band_gap_with_spin_orbit_eV": 3.85, "least_direct_gap_with_spin_orbit_eV": 3.85}, "structure": {"cell": {"a": 9.669, "c": 9.996}, "sites": [["Y", "18f", 0.0464, 0.267, 0.1865], ["Ir", "3a", 0, 0, 0], ["Ir", "3b", 0, 0, 0.5], ["O", "18f", 0.0305, 0.197, 0.8939], ["O", "18f", 0.0366, 0.2094, 0.4017]], "relaxed_in": "r²SCAN", "starting_structure": "a calculated one from the Alexandria database"}, "ground_state": {"method": "r²SCAN", "program": "dft", "energy_above_hull_meV_per_atom": 78, "band_gap_eV": 2.46, "band_gap_with_spin_orbit_eV": 2.25, "magnetic_order": "none"}, "notes_on_the_results": {"notes": ["Those differ slightly, which adds to the error of any difference between the runs, and can by itself fail a check.", "Other k-points, in another valley or along a flat band, lie so near an edge in energy that whether the gap is direct is too close to tell. Taken at face value, the valence band is 0.04 eV lower at the zone-boundary point k = (0.5, 0, 0.5) than at the zone-boundary point k = (0.5, 0.5, 0), and the conduction band is 0.05 eV higher at a point near k = (0.2, 0.2, 0.6) than at the zone-boundary point k = (0.5, 0.5, 0).", "On 27 k-points, with the screening and the empty bands cut off at 100 eV, G₀W₀'s gap is an unconverged 3.96 eV. Extrapolating the mesh, from 8 and 27 points, changes that by 0.00 eV. Extrapolating the basis, by runs with harder PAW files and cutoffs of up to 260 eV on a coarser mesh, and by a remainder that is fitted to higher cutoffs in small cells, changes it by +0.09 eV. An edge lies between the mesh's points, where the correction is interpolated. The numerical error is about ±0.06 eV, mostly from the basis."]}, "run_times": {"this_property": ["G₀W₀@r²SCAN quasiparticle energies with their ground state, 2 runs (20 atoms, 699 bands, 100 eV screening cutoff): 13 s (4 k-points) and 24 s (2×2×2 k-mesh) on 4 vCPUs (AMD EPYC).", "G₀W₀@r²SCAN quasiparticle energies with their ground state (20 atoms, 3×3×3 k-mesh, 699 bands, 100 eV screening cutoff): 14 s on 16 vCPUs (AMD EPYC).", "G₀W₀@r²SCAN quasiparticle energies with their ground state (20 atoms, 4 k-points, 759 bands, 105 eV screening cutoff): 3.3 min on 4 vCPUs (AMD EPYC).", "G₀W₀@r²SCAN quasiparticle energies with their ground state, 2 runs (20 atoms, 4 k-points): 1.9 min (1,398 bands, 165 eV screening cutoff) and 7.2 min (2,668 bands, 260 eV screening cutoff) on 16 vCPUs (AMD EPYC).", "r²SCAN single point with band energies (20 atoms, 54 k-points, bands at 5 k-points): 9 s on 4 vCPUs (Intel Xeon 6975P-C).", "r²SCAN+SOC single point with band energies (20 atoms, 54 k-points, with a search for the band edges over many further k-points): 14 s on 16 vCPUs (AMD EPYC).", "Together these used 2.8 vCPU-hours."]}}